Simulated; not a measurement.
{"series": "A molecule breaks one of a surface atom's bonds (the etchant: HF; the proton's relay: none; the surface: Si(100)-(2×1), with one H on each dimer atom; the site: 1; the bond: to *O (a back bond); the atom's end groups: F; the atom's bonds to the solid: 3)", "what_changes": "the O atoms in its back bonds", "about": "These values are gathered from the members' own records, and the series may have further members that aren't given here. A pair of members is compared in the methods that have both. The methods disagree on it if two put it in opposite orders, each by more than any stated margin, and it's otherwise too close to tell if one is within that margin. Signs are counted likewise. A percentage is null where the mean size is within the margin. Agreement between methods doesn't show that they're right.", "quantities": [{"quantity": "the barrier from the lowest earlier minimum on the surface to the saddle, in eV", "methods_and_checks": ["Plane-wave PAW DFT on slabs in VASP 6.6.1, with no zero-point terms. A learned potential proposed the structures, r²SCAN+rVV10 converged them, and any other method is a single point on those. Where 17 saddles from the same search were set against experiments, mostly for small molecules on silicon and metals, r²SCAN+rVV10's energy from the gas was off by 0.38 eV on average (70% of their mean size), and too low in 16. Against seven measured activation energies of eliminations from silanes, halodisilanes and germanes in the gas, r²SCAN+rVV10 with zero-point terms was off by 0.18 eV on average (8%), and missed our mark on the changes between like reactions (0.28 eV off, or about 100% of their mean size). On those molecules ωB97M-V (7%) and CCSD(T) (5%) met our marks. The highest step of one atom's removal didn't predict the measured activation energies of eight whole etches of Si and SiO₂, and missed our mark. Three of those, all by halogens or their atoms, had a stage for which no path to a stable product was found, and the other five were off by 0.8 eV on average (about 80%). These checks, and any counts of repeated searches, are from calculations in our DFT code, another code. The quickest 26 of 28 steps that were searched afresh in both codes had the same sort of outcome, though in one a search found only a part of the path. Their r²SCAN+rVV10 barriers and other energies differed by a mean 0.018 eV (under 2%), and by at most 0.05 eV but for two reaction energies (0.13 and 0.28 eV), whose searches probably found different products. The other 2 weren't compared. RPBE has no dispersion term, so can put a state that dispersion binds, as it does a large adsorbed molecule, far too high. The methods' agreement is therefore also counted without it. A value “on a cluster” is a hybrid's on the slab, corrected to the named method on a cluster that is cut from it, and so isn't independent of that hybrid's."], "members": [{"member": "1", "note": "Its own record lists a doubt. The bond may stay as a dative one, so this is an addition across it.", "r²SCAN+rVV10": 1.11, "CCSD(T) on a cluster": 1.33, "HSE06-D3(BJ)": 1.22, "rev-vdW-DF2": 1.05, "RPBE": 1.14, "ωB97M-V on a cluster": 1.2}, {"member": "2", "note": "Its own record lists a doubt.", "r²SCAN+rVV10": 0.88, "CCSD(T) on a cluster": 1.09, "HSE06-D3(BJ)": 0.99, "rev-vdW-DF2": 0.82, "RPBE": 0.96, "ωB97M-V on a cluster": 0.95}], "agreement": {"margin": 0.03, "all methods but CCSD(T) on a cluster and RPBE and ωB97M-V on a cluster": {"on_each_member's_sign": {"agree": 2, "disagree": 0}, "on_each_pair's_order": {"agree": 1, "disagree": 0}}, "all methods": {"on_each_member's_sign": {"agree": 2, "disagree": 0}, "on_each_pair's_order": {"agree": 1, "disagree": 0}}, "HSE06-D3(BJ) against r²SCAN+rVV10": {"on_each_member's_sign": {"agree": 2, "disagree": 0}, "on_each_pair's_order": {"agree": 1, "disagree": 0}, "mean_difference": 0.11, "mean_absolute_difference_as_percent_of_the_mean_size": 11.1, "mean_absolute_difference_in_changes_between_members_as_percent_of_their_mean_size": 0.0}, "rev-vdW-DF2 against r²SCAN+rVV10": {"on_each_member's_sign": {"agree": 2, "disagree": 0}, "on_each_pair's_order": {"agree": 1, "disagree": 0}, "mean_difference": -0.06, "mean_absolute_difference_as_percent_of_the_mean_size": 6.0, "mean_absolute_difference_in_changes_between_members_as_percent_of_their_mean_size": 0.0}, "CCSD(T) on a cluster against r²SCAN+rVV10": {"on_each_member's_sign": {"agree": 2, "disagree": 0}, "on_each_pair's_order": {"agree": 1, "disagree": 0}, "mean_difference": 0.215, "mean_absolute_difference_as_percent_of_the_mean_size": 21.6, "mean_absolute_difference_in_changes_between_members_as_percent_of_their_mean_size": 4.3}, "RPBE against r²SCAN+rVV10": {"on_each_member's_sign": {"agree": 2, "disagree": 0}, "on_each_pair's_order": {"agree": 1, "disagree": 0}, "mean_difference": 0.055, "mean_absolute_difference_as_percent_of_the_mean_size": 5.5, "mean_absolute_difference_in_changes_between_members_as_percent_of_their_mean_size": 21.7}, "ωB97M-V on a cluster against r²SCAN+rVV10": {"on_each_member's_sign": {"agree": 2, "disagree": 0}, "on_each_pair's_order": {"agree": 1, "disagree": 0}, "mean_difference": 0.08, "mean_absolute_difference_as_percent_of_the_mean_size": 8.0, "mean_absolute_difference_in_changes_between_members_as_percent_of_their_mean_size": 8.7}}}, {"quantity": "the largest rise on the whole way from the reactants to the products, any desorption included, in eV", "methods_and_checks": ["Plane-wave PAW DFT on slabs in VASP 6.6.1, with no zero-point terms. A learned potential proposed the structures, r²SCAN+rVV10 converged them, and any other method is a single point on those. Where 17 saddles from the same search were set against experiments, mostly for small molecules on silicon and metals, r²SCAN+rVV10's energy from the gas was off by 0.38 eV on average (70% of their mean size), and too low in 16. Against seven measured activation energies of eliminations from silanes, halodisilanes and germanes in the gas, r²SCAN+rVV10 with zero-point terms was off by 0.18 eV on average (8%), and missed our mark on the changes between like reactions (0.28 eV off, or about 100% of their mean size). On those molecules ωB97M-V (7%) and CCSD(T) (5%) met our marks. The highest step of one atom's removal didn't predict the measured activation energies of eight whole etches of Si and SiO₂, and missed our mark. Three of those, all by halogens or their atoms, had a stage for which no path to a stable product was found, and the other five were off by 0.8 eV on average (about 80%). These checks, and any counts of repeated searches, are from calculations in our DFT code, another code. The quickest 26 of 28 steps that were searched afresh in both codes had the same sort of outcome, though in one a search found only a part of the path. Their r²SCAN+rVV10 barriers and other energies differed by a mean 0.018 eV (under 2%), and by at most 0.05 eV but for two reaction energies (0.13 and 0.28 eV), whose searches probably found different products. The other 2 weren't compared. RPBE has no dispersion term, so can put a state that dispersion binds, as it does a large adsorbed molecule, far too high. The methods' agreement is therefore also counted without it. A value “on a cluster” is a hybrid's on the slab, corrected to the named method on a cluster that is cut from it, and so isn't independent of that hybrid's."], "members": [{"member": "1", "note": "Its own record lists a doubt. The bond may stay as a dative one, so this is an addition across it.", "r²SCAN+rVV10": 1.11, "CCSD(T) on a cluster": 1.33, "HSE06-D3(BJ)": 1.22, "rev-vdW-DF2": 1.05, "RPBE": 1.14, "ωB97M-V on a cluster": 1.2}, {"member": "2", "note": "Its own record lists a doubt.", "r²SCAN+rVV10": 0.88, "CCSD(T) on a cluster": 1.09, "HSE06-D3(BJ)": 0.99, "rev-vdW-DF2": 0.82, "RPBE": 0.96, "ωB97M-V on a cluster": 0.95}], "agreement": {"margin": 0.03, "all methods but CCSD(T) on a cluster and RPBE and ωB97M-V on a cluster": {"on_each_member's_sign": {"agree": 2, "disagree": 0}, "on_each_pair's_order": {"agree": 1, "disagree": 0}}, "all methods": {"on_each_member's_sign": {"agree": 2, "disagree": 0}, "on_each_pair's_order": {"agree": 1, "disagree": 0}}, "HSE06-D3(BJ) against r²SCAN+rVV10": {"on_each_member's_sign": {"agree": 2, "disagree": 0}, "on_each_pair's_order": {"agree": 1, "disagree": 0}, "mean_difference": 0.11, "mean_absolute_difference_as_percent_of_the_mean_size": 11.1, "mean_absolute_difference_in_changes_between_members_as_percent_of_their_mean_size": 0.0}, "rev-vdW-DF2 against r²SCAN+rVV10": {"on_each_member's_sign": {"agree": 2, "disagree": 0}, "on_each_pair's_order": {"agree": 1, "disagree": 0}, "mean_difference": -0.06, "mean_absolute_difference_as_percent_of_the_mean_size": 6.0, "mean_absolute_difference_in_changes_between_members_as_percent_of_their_mean_size": 0.0}, "CCSD(T) on a cluster against r²SCAN+rVV10": {"on_each_member's_sign": {"agree": 2, "disagree": 0}, "on_each_pair's_order": {"agree": 1, "disagree": 0}, "mean_difference": 0.215, "mean_absolute_difference_as_percent_of_the_mean_size": 21.6, "mean_absolute_difference_in_changes_between_members_as_percent_of_their_mean_size": 4.3}, "RPBE against r²SCAN+rVV10": {"on_each_member's_sign": {"agree": 2, "disagree": 0}, "on_each_pair's_order": {"agree": 1, "disagree": 0}, "mean_difference": 0.055, "mean_absolute_difference_as_percent_of_the_mean_size": 5.5, "mean_absolute_difference_in_changes_between_members_as_percent_of_their_mean_size": 21.7}, "ωB97M-V on a cluster against r²SCAN+rVV10": {"on_each_member's_sign": {"agree": 2, "disagree": 0}, "on_each_pair's_order": {"agree": 1, "disagree": 0}, "mean_difference": 0.08, "mean_absolute_difference_as_percent_of_the_mean_size": 8.0, "mean_absolute_difference_in_changes_between_members_as_percent_of_their_mean_size": 8.7}}}, {"quantity": "the saddle's energy from the gas, in eV", "methods_and_checks": ["Plane-wave PAW DFT on slabs in VASP 6.6.1, with no zero-point terms. A learned potential proposed the structures, r²SCAN+rVV10 converged them, and any other method is a single point on those. Where 17 saddles from the same search were set against experiments, mostly for small molecules on silicon and metals, r²SCAN+rVV10's energy from the gas was off by 0.38 eV on average (70% of their mean size), and too low in 16. Against seven measured activation energies of eliminations from silanes, halodisilanes and germanes in the gas, r²SCAN+rVV10 with zero-point terms was off by 0.18 eV on average (8%), and missed our mark on the changes between like reactions (0.28 eV off, or about 100% of their mean size). On those molecules ωB97M-V (7%) and CCSD(T) (5%) met our marks. The highest step of one atom's removal didn't predict the measured activation energies of eight whole etches of Si and SiO₂, and missed our mark. Three of those, all by halogens or their atoms, had a stage for which no path to a stable product was found, and the other five were off by 0.8 eV on average (about 80%). These checks, and any counts of repeated searches, are from calculations in our DFT code, another code. The quickest 26 of 28 steps that were searched afresh in both codes had the same sort of outcome, though in one a search found only a part of the path. Their r²SCAN+rVV10 barriers and other energies differed by a mean 0.018 eV (under 2%), and by at most 0.05 eV but for two reaction energies (0.13 and 0.28 eV), whose searches probably found different products. The other 2 weren't compared. RPBE has no dispersion term, so can put a state that dispersion binds, as it does a large adsorbed molecule, far too high. The methods' agreement is therefore also counted without it. A value “on a cluster” is a hybrid's on the slab, corrected to the named method on a cluster that is cut from it, and so isn't independent of that hybrid's."], "members": [{"member": "1", "note": "Its own record lists a doubt. The bond may stay as a dative one, so this is an addition across it.", "r²SCAN+rVV10": 0.7, "CCSD(T) on a cluster": 0.99, "HSE06-D3(BJ)": 0.85, "rev-vdW-DF2": 0.66, "RPBE": 1.06, "ωB97M-V on a cluster": 0.85}, {"member": "2", "note": "Its own record lists a doubt.", "r²SCAN+rVV10": 0.47, "CCSD(T) on a cluster": 0.77, "HSE06-D3(BJ)": 0.64, "rev-vdW-DF2": 0.44, "RPBE": 0.89, "ωB97M-V on a cluster": 0.62}], "agreement": {"margin": 0.03, "all methods but CCSD(T) on a cluster and RPBE and ωB97M-V on a cluster": {"on_each_member's_sign": {"agree": 2, "disagree": 0}, "on_each_pair's_order": {"agree": 1, "disagree": 0}}, "all methods": {"on_each_member's_sign": {"agree": 2, "disagree": 0}, "on_each_pair's_order": {"agree": 1, "disagree": 0}}, "HSE06-D3(BJ) against r²SCAN+rVV10": {"on_each_member's_sign": {"agree": 2, "disagree": 0}, "on_each_pair's_order": {"agree": 1, "disagree": 0}, "mean_difference": 0.16, "mean_absolute_difference_as_percent_of_the_mean_size": 27.4, "mean_absolute_difference_in_changes_between_members_as_percent_of_their_mean_size": 8.7}, "rev-vdW-DF2 against r²SCAN+rVV10": {"on_each_member's_sign": {"agree": 2, "disagree": 0}, "on_each_pair's_order": {"agree": 1, "disagree": 0}, "mean_difference": -0.035, "mean_absolute_difference_as_percent_of_the_mean_size": 6.0, "mean_absolute_difference_in_changes_between_members_as_percent_of_their_mean_size": 4.3}, "CCSD(T) on a cluster against r²SCAN+rVV10": {"on_each_member's_sign": {"agree": 2, "disagree": 0}, "on_each_pair's_order": {"agree": 1, "disagree": 0}, "mean_difference": 0.295, "mean_absolute_difference_as_percent_of_the_mean_size": 50.4, "mean_absolute_difference_in_changes_between_members_as_percent_of_their_mean_size": 4.3}, "RPBE against r²SCAN+rVV10": {"on_each_member's_sign": {"agree": 2, "disagree": 0}, "on_each_pair's_order": {"agree": 1, "disagree": 0}, "mean_difference": 0.39, "mean_absolute_difference_as_percent_of_the_mean_size": 66.7, "mean_absolute_difference_in_changes_between_members_as_percent_of_their_mean_size": 26.1}, "ωB97M-V on a cluster against r²SCAN+rVV10": {"on_each_member's_sign": {"agree": 2, "disagree": 0}, "on_each_pair's_order": {"agree": 1, "disagree": 0}, "mean_difference": 0.15, "mean_absolute_difference_as_percent_of_the_mean_size": 25.6, "mean_absolute_difference_in_changes_between_members_as_percent_of_their_mean_size": 0.0}}}, {"quantity": "the adsorption energy, in eV", "methods_and_checks": ["Plane-wave PAW DFT on slabs in VASP 6.6.1, with no zero-point terms. A learned potential proposed the structures, r²SCAN+rVV10 converged them, and any other method is a single point on those. Where 17 saddles from the same search were set against experiments, mostly for small molecules on silicon and metals, r²SCAN+rVV10's energy from the gas was off by 0.38 eV on average (70% of their mean size), and too low in 16. Against seven measured activation energies of eliminations from silanes, halodisilanes and germanes in the gas, r²SCAN+rVV10 with zero-point terms was off by 0.18 eV on average (8%), and missed our mark on the changes between like reactions (0.28 eV off, or about 100% of their mean size). On those molecules ωB97M-V (7%) and CCSD(T) (5%) met our marks. The highest step of one atom's removal didn't predict the measured activation energies of eight whole etches of Si and SiO₂, and missed our mark. Three of those, all by halogens or their atoms, had a stage for which no path to a stable product was found, and the other five were off by 0.8 eV on average (about 80%). These checks, and any counts of repeated searches, are from calculations in our DFT code, another code. The quickest 26 of 28 steps that were searched afresh in both codes had the same sort of outcome, though in one a search found only a part of the path. Their r²SCAN+rVV10 barriers and other energies differed by a mean 0.018 eV (under 2%), and by at most 0.05 eV but for two reaction energies (0.13 and 0.28 eV), whose searches probably found different products. The other 2 weren't compared. RPBE has no dispersion term, so can put a state that dispersion binds, as it does a large adsorbed molecule, far too high. The methods' agreement is therefore also counted without it. A value “on a cluster” is a hybrid's on the slab, corrected to the named method on a cluster that is cut from it, and so isn't independent of that hybrid's."], "members": [{"member": "1", "note": "Its own record lists a doubt. The bond may stay as a dative one, so this is an addition across it.", "r²SCAN+rVV10": -0.41, "CCSD(T) on a cluster": -0.33, "HSE06-D3(BJ)": -0.36, "rev-vdW-DF2": -0.39, "RPBE": -0.08, "ωB97M-V on a cluster": -0.35}, {"member": "2", "note": "Its own record lists a doubt.", "r²SCAN+rVV10": -0.41, "CCSD(T) on a cluster": -0.32, "HSE06-D3(BJ)": -0.35, "rev-vdW-DF2": -0.38, "RPBE": -0.06, "ωB97M-V on a cluster": -0.33}], "agreement": {"margin": 0.03, "all methods but CCSD(T) on a cluster and RPBE and ωB97M-V on a cluster": {"on_each_member's_sign": {"agree": 2, "disagree": 0}, "on_each_pair's_order": {"agree": 0, "disagree": 0, "too_close_to_tell": 1}}, "all methods": {"on_each_member's_sign": {"agree": 2, "disagree": 0}, "on_each_pair's_order": {"agree": 0, "disagree": 0, "too_close_to_tell": 1}}, "HSE06-D3(BJ) against r²SCAN+rVV10": {"on_each_member's_sign": {"agree": 2, "disagree": 0}, "on_each_pair's_order": {"agree": 0, "disagree": 0, "too_close_to_tell": 1}, "mean_difference": 0.055, "mean_absolute_difference_as_percent_of_the_mean_size": 13.4, "mean_absolute_difference_in_changes_between_members_as_percent_of_their_mean_size": null}, "rev-vdW-DF2 against r²SCAN+rVV10": {"on_each_member's_sign": {"agree": 2, "disagree": 0}, "on_each_pair's_order": {"agree": 0, "disagree": 0, "too_close_to_tell": 1}, "mean_difference": 0.025, "mean_absolute_difference_as_percent_of_the_mean_size": 6.1, "mean_absolute_difference_in_changes_between_members_as_percent_of_their_mean_size": null}, "CCSD(T) on a cluster against r²SCAN+rVV10": {"on_each_member's_sign": {"agree": 2, "disagree": 0}, "on_each_pair's_order": {"agree": 0, "disagree": 0, "too_close_to_tell": 1}, "mean_difference": 0.085, "mean_absolute_difference_as_percent_of_the_mean_size": 20.7, "mean_absolute_difference_in_changes_between_members_as_percent_of_their_mean_size": null}, "RPBE against r²SCAN+rVV10": {"on_each_member's_sign": {"agree": 2, "disagree": 0}, "on_each_pair's_order": {"agree": 0, "disagree": 0, "too_close_to_tell": 1}, "mean_difference": 0.34, "mean_absolute_difference_as_percent_of_the_mean_size": 82.9, "mean_absolute_difference_in_changes_between_members_as_percent_of_their_mean_size": null}, "ωB97M-V on a cluster against r²SCAN+rVV10": {"on_each_member's_sign": {"agree": 2, "disagree": 0}, "on_each_pair's_order": {"agree": 0, "disagree": 0, "too_close_to_tell": 1}, "mean_difference": 0.07, "mean_absolute_difference_as_percent_of_the_mean_size": 17.1, "mean_absolute_difference_in_changes_between_members_as_percent_of_their_mean_size": null}}}, {"quantity": "the reaction energy, in eV", "methods_and_checks": ["Plane-wave PAW DFT on slabs in VASP 6.6.1, with no zero-point terms. A learned potential proposed the structures, r²SCAN+rVV10 converged them, and any other method is a single point on those. Where 17 saddles from the same search were set against experiments, mostly for small molecules on silicon and metals, r²SCAN+rVV10's energy from the gas was off by 0.38 eV on average (70% of their mean size), and too low in 16. Against seven measured activation energies of eliminations from silanes, halodisilanes and germanes in the gas, r²SCAN+rVV10 with zero-point terms was off by 0.18 eV on average (8%), and missed our mark on the changes between like reactions (0.28 eV off, or about 100% of their mean size). On those molecules ωB97M-V (7%) and CCSD(T) (5%) met our marks. The highest step of one atom's removal didn't predict the measured activation energies of eight whole etches of Si and SiO₂, and missed our mark. Three of those, all by halogens or their atoms, had a stage for which no path to a stable product was found, and the other five were off by 0.8 eV on average (about 80%). These checks, and any counts of repeated searches, are from calculations in our DFT code, another code. The quickest 26 of 28 steps that were searched afresh in both codes had the same sort of outcome, though in one a search found only a part of the path. Their r²SCAN+rVV10 barriers and other energies differed by a mean 0.018 eV (under 2%), and by at most 0.05 eV but for two reaction energies (0.13 and 0.28 eV), whose searches probably found different products. The other 2 weren't compared. RPBE has no dispersion term, so can put a state that dispersion binds, as it does a large adsorbed molecule, far too high. The methods' agreement is therefore also counted without it. A value “on a cluster” is a hybrid's on the slab, corrected to the named method on a cluster that is cut from it, and so isn't independent of that hybrid's."], "members": [{"member": "1", "note": "Its own record lists a doubt. The bond may stay as a dative one, so this is an addition across it. It's to the lowest product found. The path's own is +0.35 eV in r²SCAN+rVV10.", "r²SCAN+rVV10": 0.1, "HSE06-D3(BJ)": 0.23, "rev-vdW-DF2": 0.13, "RPBE": 0.54}, {"member": "2", "note": "Its own record lists a doubt.", "r²SCAN+rVV10": -0.62, "CCSD(T) on a cluster": -0.41, "HSE06-D3(BJ)": -0.42, "rev-vdW-DF2": -0.58, "RPBE": -0.25, "ωB97M-V on a cluster": -0.48}], "agreement": {"margin": 0.03, "all methods but RPBE and CCSD(T) on a cluster and ωB97M-V on a cluster": {"on_each_member's_sign": {"agree": 2, "disagree": 0}, "on_each_pair's_order": {"agree": 1, "disagree": 0}}, "all methods": {"on_each_member's_sign": {"agree": 2, "disagree": 0}, "on_each_pair's_order": {"agree": 1, "disagree": 0}}, "HSE06-D3(BJ) against r²SCAN+rVV10": {"on_each_member's_sign": {"agree": 2, "disagree": 0}, "on_each_pair's_order": {"agree": 1, "disagree": 0}, "mean_difference": 0.165, "mean_absolute_difference_as_percent_of_the_mean_size": 45.8, "mean_absolute_difference_in_changes_between_members_as_percent_of_their_mean_size": 9.7}, "rev-vdW-DF2 against r²SCAN+rVV10": {"on_each_member's_sign": {"agree": 2, "disagree": 0}, "on_each_pair's_order": {"agree": 1, "disagree": 0}, "mean_difference": 0.035, "mean_absolute_difference_as_percent_of_the_mean_size": 9.7, "mean_absolute_difference_in_changes_between_members_as_percent_of_their_mean_size": 1.4}, "RPBE against r²SCAN+rVV10": {"on_each_member's_sign": {"agree": 2, "disagree": 0}, "on_each_pair's_order": {"agree": 1, "disagree": 0}, "mean_difference": 0.405, "mean_absolute_difference_as_percent_of_the_mean_size": 112.5, "mean_absolute_difference_in_changes_between_members_as_percent_of_their_mean_size": 9.7}}}]}